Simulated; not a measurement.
{"formula": "Ba3SnTeS4", "space_group": "Cmcm", "property": "electronic permittivity and Born charges", "method": {"name": "HSE06 perturbation theory, with the ions held, on the structure from r²SCAN+rVV10", "program": "dft", "known_error": "In our tests of HSE06 on 19 crystals without moments, the electronic permittivity was typically 2% from the measured one, and at worst 35% too low."}, "notes": ["The indices and the reflectance, at normal incidence, hold well below the gap and above the vibrations, and the polarisability is by Clausius and Mossotti's relation. A single permittivity is a mean over directions, and the single index and the reflectance follow from the mean electronic permittivity. The principal indices are listed lowest first, and the birefringence is their spread.", "Tensors have x along a and y in the plane of a and b, and a Born tensor is that of the atom at its site's listed position, with a row for each direction of the field. An element's sites are numbered in the structure's order.", "The structure's stability wasn't tested in HSE06.", "The values leave out spin–orbit coupling.", "The remaining notes are on the crystal's structure and ground state.", "The gap in r²SCAN+rVV10 is typically 20 to 30% too narrow, by our tests.", "With spin–orbit coupling a gap in r²SCAN+rVV10 is usually too narrow, so it needn't be nearer the real one than the gap without."], "structure": {"cell": {"a": 6.968, "b": 16.442, "c": 9.795}, "sites": [["Ba", "4c", 0, 0.0498, 0.25], ["Ba", "8f", 0, 0.3456, 0.0164], ["Sn", "4c", 0, 0.8162, 0.25], ["Te", "4c", 0, 0.504, 0.25], ["S", "8f", 0, 0.1068, 0.5475], ["S", "8g", 0.2264, 0.2313, 0.25]], "relaxed_in": "r²SCAN+rVV10", "starting_structure": "a calculated one from the Open Quantum Materials Database"}, "values": {"electronic_permittivity": 5.07, "refractive_index": 2.25, "principal_refractive_indices": [2.239, 2.254, 2.259], "birefringence": 0.02, "reflectance_below_the_gap": 0.148, "electronic_polarisability_Å3_per_formula_unit": 38.5, "electronic_permittivity_tensor": [[5.08, 0, 0], [0, 5.01, 0], [0, 0, 5.1]], "born_charges_e": [{"site": "Ba1", "mean": 2.89, "tensor": [[2.77, 0, 0], [0, 3.01, 0], [0, 0, 2.9]]}, {"site": "Ba2", "mean": 2.65, "tensor": [[2.42, 0, 0], [0, 2.56, 0.24], [0, 0.09, 2.97]]}, {"site": "Sn", "mean": 2.9, "tensor": [[2.96, 0, 0], [0, 2.79, 0], [0, 0, 2.94]]}, {"site": "Te", "mean": -2.37, "tensor": [[-2.25, 0, 0], [0, -2.48, 0], [0, 0, -2.39]]}, {"site": "S1", "mean": -2.2, "tensor": [[-1.84, 0, 0], [0, -1.99, -0.39], [0, -0.46, -2.77]]}, {"site": "S2", "mean": -2.16, "tensor": [[-2.33, -0.51, 0], [-0.22, -2.23, 0], [0, 0, -1.92]]}]}, "ground_state": {"method": "r²SCAN+rVV10", "program": "dft", "energy_above_hull_meV_per_atom": 10, "magnetic_order": "none"}, "run_times": {"this_property": ["HSE06 single point (18 atoms, 12 k-points): 19 s on 16 vCPUs (AMD EPYC).", "HSE06 DFPT permittivity and Born charges with their ground state (18 atoms, 12 k-points, further k-points of its own for the field's response): 5.8 min on 32 vCPUs (AMD EPYC).", "Together these used 3.2 vCPU-hours."]}}